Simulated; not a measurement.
{"formula": "ScHfNiIr", "space_group": "F-43m", "property": "magnetic ground state among collinear orders", "method": {"name": "r²SCAN", "program": "dft", "known_error": "On metals of V to Ni other than oxides and halides in our tests, it told rightly whether a magnet has a net moment or is an antiferromagnet in 82 of 96, made strong magnets' net moments 14% too large on average, and gave moments to 13 of 22 that have no magnetic order. Its competing phases and elements may have used any of our builds. Put on one zero, their energies agreed within 0.13 meV per atom in nine of ten, but about one magnetic run in fifty ended in another state."}, "notes": ["The moments are spins alone, and a site's is that within a sphere whose radius is about 0.4 of its atom's shortest bond.", "The values with spin–orbit coupling rest on a further run, with no atom moved and the spins started along c. All the others leave it out.", "Plain r²SCAN's moments in the antiferromagnetic metals that we tested were about right where the measured ones are large, but 1 to 2 μB too high where those are about 2 μB or less. Plain r²SCAN also gives moments, small or large, to many metals that have no magnetic order."], "caution": "Some of these results are doubtful; see the notes after them.", "values": {"magnetic_order": "antiferromagnetic", "kind_of_order_is_decided_in_this_method": false, "net_moment_μB_per_formula_unit": 0.0, "site_moments_μB": {"Ni": [0.42, -0.42]}, "with_spin_orbit": {"sizes_of_spin_moments_μB": {"Ni": 0.45}}, "without_it_on_the_same_k_points": {"sizes_of_spin_moments_μB": {"Ni": 0.44}}, "list_of_orders": [{"order": "the ground state's order (spins opposed in half of the Ni–Ni pairs at 4.53 Å)", "energy_meV_per_magnetic_atom": -5.3}, {"order": "no moments", "energy_meV_per_magnetic_atom": 0}]}, "structure": {"cell": {"a": 6.412}, "sites": [["Sc", "4a", 0, 0, 0], ["Hf", "4b", 0.5, 0.5, 0.5], ["Ni", "4c", 0.25, 0.25, 0.25], ["Ir", "4d", 0.75, 0.75, 0.75]], "relaxed_in": "r²SCAN", "starting_structure": "a calculated one from the Alexandria database"}, "ground_state": {"method": "r²SCAN", "program": "dft", "energy_above_hull_meV_per_atom": 24}, "notes_on_the_results": {"notes": ["By their coarse meshes of k-points, the list's energies can be several meV off.", "The magnetic order is undecided, since the lowest states are too close to rank with confidence. The values are for one of them. Spins are opposed in half of the Ni–Ni pairs at 4.53 Å and in all at 6.41 Å. The spins form alternating (111) layers, 3.7 Å apart. Only some starts reach its moments, and DFT often gives such a metal moments that the real one lacks, so this one's may not be real.", "This is the lowest state found from six collinear starts. The list's distances and energies, per Ni, are from rougher runs with fewer k-points, on the structure relaxed from parallel spins. With the full k-points, and relaxed only where that promised a gain, this state lies 3.7 meV per Ni below the state without moments. Relaxing this order promised next to no gain, so its structure is the one to which the parallel start relaxed."]}}